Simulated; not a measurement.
{"formula": "Ba4InO", "space_group": "Cmcm", "property": "phonon-limited electrical resistivity", "method": {"name": "An attempt at harmonic phonons and their coupling to each spin's electrons by linear response in PBEsol, without spin–orbit coupling", "program": "dft", "known_error": "It leaves out magnons and disorder of the spins, and in our tests it gave 0.24 to 0.79 times the measured resistivities of seven magnets that are ordered at 300 K, and Fe's current a polarisation of 21%, against 77% measured in a film (arXiv:2412.20531)."}, "notes": ["The second relaxation and the linear response have no dispersion forces.", "It's in PBEsol since we don't run r²SCAN's linear response on magnets.", "The remaining notes are on the crystal's structure and ground state.", "r²SCAN+rVV10 can give a metal moments that are too large, or that the real one lacks, and can choose the wrong order."], "caution": "The crystal's structure or ground state is in some doubt; see the notes after the results.", "structure": {"cell": {"a": 5.581, "b": 20.223, "c": 7.759}, "sites": [["Ba", "4a", 0, 0, 0], ["Ba", "4c", 0, 0.4165, 0.25], ["Ba", "8f", 0, 0.1831, 0.0014], ["In", "4c", 0, 0.605, 0.25], ["O", "4c", 0, 0.9062, 0.25]], "relaxed_in": "r²SCAN+rVV10", "starting_structure": "a calculated one from the Alexandria database"}, "values": {"resistivity_300K_microohm_cm": null}, "ground_state": {"method": "r²SCAN+rVV10", "program": "dft", "energy_above_hull_meV_per_atom": 27, "magnetic_order": "ferromagnetic", "kind_of_order_is_decided_in_this_method": false}, "notes_on_the_results": {"notes": ["No value is given. Its moments change by 100% with the smearing and k-points of the linear response, so they are too fragile for it. For the linear response, the crystal was first relaxed again in PBEsol, where its volume is 2.6% smaller. The moments within its atoms' spheres are 27% below the ground state's, and its net moment is 1.04 μB per formula unit, against the ground state's 1.04.", "The remaining notes are on the crystal's structure and ground state.", "The magnetic order is undecided, since a rougher run with opposed spins, which are slight within the atomic spheres, ended near or below parallel spins and wasn't followed up."]}, "run_times": {"this_property": ["PBEsol single point (12 atoms, 24 k-points, spin-polarised): 16 s on 4 vCPUs (Intel Xeon).", "PBEsol relaxation, 2 runs (12 atoms, spin-polarised): 17 s (120 k-points, 6 steps) and 25 s (216 k-points, 3 steps) on 16 vCPUs (Intel Xeon).", "PBEsol DFPT electron–phonon coupling with its ground state and Boltzmann resistivity, stopped early after an imaginary phonon (12 atoms, 162 k-points, 6-point q-mesh, spin-polarised): 86 min on 60 vCPUs (Intel Xeon).", "Together these used 86 vCPU-hours."]}}